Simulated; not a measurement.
{"material": "GaN with Zn on 16.7% of the cation sites and Ge on 16.7% of the cation sites, stress-free", "wanted": "its permittivity, stiffness and piezoelectric constants", "series": ["GaN with 8 Zn on cation sites and 8 X on cation sites, in a cell of 48 formula units, stress-free: the element X changes", "GaN with 8 X on cation sites and 8 Ge on cation sites, in a cell of 48 formula units, stress-free: the element X changes", "GaN with n Zn on cation sites and n Ge on cation sites, in a cell of 48 formula units, stress-free: the number n changes"], "method": "Plane-wave PAW DFT in our DFT code, at 0 K, in a neutral periodic cell of 48 formula units, Ga32Zn8Ge8N48, with a smooth cutoff centred at 570 eV (510 in HSE06). Structures were searched with the learned potential PET-MAD, and relaxed on the forces of r²SCAN+rVV10. The cations are in one fixed quasi-random arrangement. The cell's a and c are relaxed, and it keeps its hexagonal shape. Values in r²SCAN, PBEsol, LDA and HSE06 are each relaxed again in that functional, on its own lattice. Gaps are between the last filled and the first empty level on four k-points that include Γ, after a search for lower electronic states. Optical permittivities and Born charges are by perturbation theory, on k-points that our DFT code refines. The ions' harmonic response, the stiffness and the Berry phases are by finite differences on a shifted 2×2×2 k-mesh, and in HSE06 on those four points.", "definitions": "Permittivities are relative and at fixed strain, stiffnesses are at fixed field, and piezoelectric constants are the proper ones. All are those of one domain, with no part from moving walls, hopping defects or a change of phase. Axis 3 is c, from a cation to the anion that it bonds along c, and the tensors are averaged about it. d33f = e33/C33 and e31f = e31 − e33·C13/C33 are a clamped film's, kt² = e33²/(e33² + ε₀·ε33·C33), and the sound speed is the longitudinal one at open circuit. The effective polar frequency is that at which one vibration with all the Born charges' strength would give the ions' part of the permittivity. The shifts are means along axis 3, for a field or a strain along it, and linearity is tested only there. Coordinations are Hoppe's effective ones.", "known_errors": ["Mean errors of r²SCAN+rVV10 against measurements at room temperature, with marks that were set beforehand: undoped wurtzites' stiffness, 5% on 15 values (mark 10%); undoped wurtzites' piezoelectric constants, 17% on 6 values (mark 20%); undoped wurtzites' static permittivity, 8% on 5 values (mark 15%); d33 in wurtzite alloys other than AlScN, 57% on 4 values (mark 30%), which misses; their gain in d33, 37% on 6 changes with doping (mark 50%); wurtzites' optical permittivity, 12% on 11 values (mark 10%) and 37% on 5 changes with doping (mark 50%), which misses.", "For GaN alone, the sizes were off by these amounts: static permittivity +0 to +1% (2 values); stiffness −2 to +5% (5 values); optical permittivity +1% (1 value).", "Most alloys' measured values are films' or resonators', and laboratories differ by up to about half, so that error may not all be the method's. Strained films, GaN's piezoelectric constants and hosts other than AlN, GaN and ZnO weren't checked against measurements.", "Against denser k-meshes, in three alloys, the semilocal permittivities, stiffnesses and e33 moved by 0.2% at most, and the shears' e by under 2%.", "In 8 polar cells VASP, along our DFT code's patterns of shifts, differed on average by 12.6% in the ions' part of ε33, 1.2% in e33 and 0.3% in C33.", "In 12 nitride alloys, the standard deviation between two or three quasi-random arrangements was 0 to 8% in e33, 1 to 12% in d33f and 0 to 5% in ε33."], "phases": {"wurtzite": {"static_permittivity_33": {"r²SCAN+rVV10": 11.1, "r²SCAN": 11.21, "PBEsol": 11.94, "LDA": 11.37, "HSE06": 10.73}, "static_permittivity_11": {"r²SCAN+rVV10": 10.15, "r²SCAN": 10.23, "PBEsol": 10.89, "LDA": 10.41, "HSE06": 9.77}, "optical_permittivity_33": {"r²SCAN+rVV10": 5.82, "r²SCAN": 5.81, "PBEsol": 6.47, "LDA": 6.2, "HSE06": 5.36}, "optical_permittivity_11": {"r²SCAN+rVV10": 5.64, "r²SCAN": 5.63, "PBEsol": 6.25, "LDA": 5.99, "HSE06": 5.21}, "e33_C_per_m2": {"r²SCAN+rVV10": 0.72, "r²SCAN": 0.64, "PBEsol": 0.68, "LDA": 0.75, "HSE06": 0.68}, "e31_C_per_m2": {"r²SCAN+rVV10": -0.42, "r²SCAN": -0.38, "PBEsol": -0.41, "LDA": -0.44, "HSE06": -0.39}, "e15_C_per_m2": {"r²SCAN+rVV10": -0.3, "r²SCAN": -0.26, "PBEsol": -0.28, "LDA": -0.31, "HSE06": -0.27}, "d33_pm_per_V": {"r²SCAN+rVV10": 2.6, "r²SCAN": 2.3, "PBEsol": 2.6, "LDA": 2.7, "HSE06": 2.5}, "d31_pm_per_V": {"r²SCAN+rVV10": -1.4, "r²SCAN": -1.3, "PBEsol": -1.4, "LDA": -1.5, "HSE06": -1.3}, "d15_pm_per_V": {"r²SCAN+rVV10": -3.3, "r²SCAN": -2.9, "PBEsol": -3.3, "LDA": -3.4, "HSE06": -2.9}, "d33f_pm_per_V": {"r²SCAN+rVV10": 1.88, "r²SCAN": 1.71, "PBEsol": 1.88, "LDA": 1.93, "HSE06": 1.8}, "e31f_C_per_m2": {"r²SCAN+rVV10": -0.6, "r²SCAN": -0.54, "PBEsol": -0.58, "LDA": -0.64, "HSE06": -0.56}, "thickness_coupling_kt2_percent": {"r²SCAN+rVV10": 1.3, "r²SCAN": 1.1, "PBEsol": 1.2, "LDA": 1.4, "HSE06": 1.3}, "C33_GPa": {"r²SCAN+rVV10": 381, "r²SCAN": 376, "PBEsol": 361, "LDA": 388, "HSE06": 377}, "C11_GPa": {"r²SCAN+rVV10": 343, "r²SCAN": 340, "PBEsol": 324, "LDA": 346, "HSE06": 345}, "C12_GPa": {"r²SCAN+rVV10": 132, "r²SCAN": 127, "PBEsol": 124, "LDA": 134, "HSE06": 127}, "C13_GPa": {"r²SCAN+rVV10": 97, "r²SCAN": 93, "PBEsol": 92, "LDA": 100, "HSE06": 94}, "C44_GPa": {"r²SCAN+rVV10": 90, "r²SCAN": 91, "PBEsol": 85, "LDA": 90, "HSE06": 94}, "sound_speed_along_c_km_per_s": {"r²SCAN+rVV10": 7.96, "r²SCAN": 7.92, "PBEsol": 7.75, "LDA": 7.94, "HSE06": 7.93}, "gap_eV": {"r²SCAN+rVV10": 1.22, "r²SCAN": 1.22, "PBEsol": 0.8, "LDA": 0.99, "HSE06": 2.18}, "lattice_constants_A": {"r²SCAN+rVV10": [3.181, 5.183], "r²SCAN": [3.188, 5.195], "PBEsol": [3.186, 5.194], "LDA": [3.155, 5.148], "HSE06": [3.19, 5.187]}, "what_explains_them_in_r²SCAN+rVV10": {"c_over_a": 1.63, "mean_u": 0.3762, "least_and_most_buckling_of_a_column_A": [0.58, 0.7], "volume_per_cation_site_A3": 22.7, "density_g_per_cm3": 6.106, "by_element": {"Ga": {"coordination": 3.9, "bond_A": 1.94, "bader_charge_e": 1.67, "born_charge_11_33_e": [2.67, 2.8], "shift_against_N_pm_per_MV_per_cm": 0.25, "shift_against_N_pm_per_percent_of_strain": 0.83}, "Zn": {"coordination": 3.9, "bond_A": 2.012, "bader_charge_e": 1.12, "born_charge_11_33_e": [1.91, 2.03], "shift_against_N_pm_per_MV_per_cm": 0.26, "shift_against_N_pm_per_percent_of_strain": 1.05}, "Ge": {"coordination": 3.9, "bond_A": 1.875, "bader_charge_e": 2.07, "born_charge_11_33_e": [3.12, 3.25], "shift_against_N_pm_per_MV_per_cm": 0.21, "shift_against_N_pm_per_percent_of_strain": 0.62}, "N": {"coordination": 3.9, "bond_A": 1.937, "bader_charge_e": -1.64, "born_charge_11_33_e": [-2.62, -2.74]}}, "largest_shear_stress_that_the_held_shape_leaves_GPa": 0.3, "effective_polar_frequency_11_33_per_cm": [533, 517], "ions'_part_of_the_permittivity_33": {"linear": 5.28, "between fields of ±1 MV/cm": 5.28}, "with_the_ions_clamped": {"e33_C_per_m2": -0.86, "C33_GPa": 458}, "ions'_part_of_e33_C_per_m2": {"linear": 1.58, "between strains of ±0.5%": 1.58}}}}, "changes": {"from": "GaN, stress-free", "the wurtzite phase's static permittivity along c": {"r²SCAN+rVV10": 0.56, "r²SCAN": 0.58, "PBEsol": 0.75, "LDA": 0.67, "HSE06": 0.45, "methods_agree_on_the_sign": "yes"}, "the wurtzite phase's e33, in C/m²": {"r²SCAN+rVV10": -0.07, "r²SCAN": -0.09, "PBEsol": -0.07, "LDA": -0.06, "HSE06": -0.09, "methods_agree_on_the_sign": "yes"}, "the wurtzite phase's d33 with its plane clamped, in pm/V": {"r²SCAN+rVV10": -0.08, "r²SCAN": -0.11, "PBEsol": -0.08, "LDA": -0.05, "HSE06": -0.12, "methods_agree_on_the_sign": "too close to tell"}, "the wurtzite phase's thickness coupling kt², in %": {"r²SCAN+rVV10": -0.3, "r²SCAN": -0.3, "PBEsol": -0.3, "LDA": -0.3, "HSE06": -0.3, "methods_agree_on_the_sign": "yes"}, "the wurtzite phase's C33, in GPa": {"r²SCAN+rVV10": -23, "r²SCAN": -23, "PBEsol": -21, "LDA": -21, "HSE06": -24, "methods_agree_on_the_sign": "yes"}}, "r²SCAN+rVV10_structure_of_the_wurtzite_phase": {"cell_A": [[9.542, 0.0, 0.0], [0.0, 11.018, 0.0], [0.0, 0.0, 10.367]], "fractional_positions": {"Ga": "0.9972 0.9966 0.9984; 0.1688 0.2465 0.0012; 0.0036 0.1652 0.2503; 0.0008 0.9994 0.5024; 0.1698 0.2475 0.5036; 0.0021 0.1662 0.7493; 0.1670 0.4146 0.7458; 0.9962 0.6673 0.2496; 0.1681 0.9207 0.2498; 0.0025 0.4992 0.5037; 0.9985 0.6670 0.7473; 0.1693 0.9177 0.7484; 0.3305 0.1642 0.2496; 0.4963 0.4160 0.2506; 0.4969 0.2464 0.5046; 0.3326 0.5010 0.9994; 0.5020 0.7518 0.9923; 0.5015 0.9228 0.2526; 0.5037 0.7562 0.5040; 0.4989 0.9169 0.7517; 0.8345 0.2480 0.9971; 0.6652 0.1656 0.2506; 0.6648 0.0013 0.5021; 0.8342 0.2459 0.5019; 0.6623 0.1679 0.7483; 0.8325 0.4157 0.7464; 0.6656 0.5004 0.9960; 0.8301 0.9202 0.2526; 0.6657 0.4995 0.5038; 0.8329 0.7542 0.5030; 0.6664 0.6664 0.7499; 0.8330 0.9194 0.7524", "Zn": "0.1679 0.4121 0.2516; 0.3381 0.9995 0.9978; 0.3359 0.0018 0.5045; 0.3358 0.1645 0.7496; 0.5006 0.4148 0.7486; 0.3364 0.6688 0.7473; 0.6658 0.9994 0.9981; 0.8272 0.7551 0.9971", "Ge": "0.0011 0.4997 0.9976; 0.1695 0.7489 0.9953; 0.1616 0.7525 0.5012; 0.4980 0.2512 0.9985; 0.3346 0.6645 0.2478; 0.3298 0.4962 0.5046; 0.8350 0.4158 0.2494; 0.6690 0.6673 0.2529", "N": "0.9986 0.9977 0.1884; 0.1653 0.2455 0.1862; 0.0012 0.1661 0.4373; 0.1697 0.4203 0.4437; 0.0013 0.0005 0.6879; 0.1607 0.2523 0.6879; 0.0013 0.1660 0.9389; 0.1617 0.4192 0.9408; 0.9894 0.5013 0.1816; 0.1710 0.7447 0.1843; 0.0036 0.6666 0.4377; 0.1601 0.9060 0.4352; 0.9986 0.5007 0.6893; 0.1594 0.7506 0.6782; 0.0106 0.6602 0.9408; 0.1602 0.9050 0.9387; 0.3338 0.9971 0.1938; 0.5009 0.2529 0.1842; 0.3331 0.1731 0.4337; 0.4939 0.4234 0.4380; 0.3329 0.9929 0.6931; 0.5049 0.2490 0.6840; 0.3390 0.1758 0.9456; 0.4983 0.4148 0.9491; 0.3373 0.5079 0.1893; 0.5016 0.7428 0.1935; 0.3263 0.6648 0.4341; 0.5064 0.9135 0.4357; 0.3279 0.4995 0.6799; 0.5074 0.7504 0.6844; 0.3286 0.6674 0.9452; 0.5015 0.9103 0.9356; 0.6674 0.0024 0.1932; 0.8332 0.2571 0.1889; 0.6668 0.1702 0.4364; 0.8357 0.4175 0.4304; 0.6680 0.0014 0.6881; 0.8342 0.2501 0.6886; 0.6618 0.1803 0.9387; 0.8400 0.4205 0.9399; 0.6720 0.5020 0.1938; 0.8267 0.7484 0.1970; 0.6677 0.6646 0.4331; 0.8338 0.9178 0.4403; 0.6742 0.5029 0.6854; 0.8341 0.7506 0.6885; 0.6613 0.6605 0.9372; 0.8377 0.9200 0.9343"}}, "run_times": ["one phase's search with PET-MAD, and its r²SCAN+rVV10 relaxations in our DFT code, 2 runs (96 atoms): 181 to 258 s each on 8 vCPUs (Intel Xeon).", "r²SCAN+rVV10 relaxations and responses to fields and strains, for 1 phase, in our DFT code (96 atoms): 3,985 s on 16 vCPUs (AMD EPYC).", "the phases relaxed again in r²SCAN, in our DFT code, with steps from PET-MAD (96 atoms): 85 s on 8 vCPUs (Intel Xeon).", "r²SCAN relaxations and responses to fields and strains, for 1 phase, in our DFT code (96 atoms): 5,826 s on 16 vCPUs (Intel Xeon).", "the phases relaxed again in PBEsol, in our DFT code, with steps from PET-MAD (96 atoms): 33 s on 8 vCPUs (Intel Xeon).", "PBEsol relaxations and responses to fields and strains, for 1 phase, in our DFT code (96 atoms): 4,687 s on 16 vCPUs (AMD EPYC 9755).", "the phases relaxed again in LDA, in our DFT code, with steps from PET-MAD (96 atoms): 102 s on 8 vCPUs (Intel Xeon).", "LDA relaxations and responses to fields and strains, for 1 phase, in our DFT code (96 atoms): 4,765 s on 16 vCPUs (Intel Xeon).", "HSE06 relaxations and responses to fields and strains, for 1 phase, in our DFT code (96 atoms): 7,366 s on 16 vCPUs (AMD EPYC)."]}